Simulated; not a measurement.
{"formula": "Sr2RhTaO6", "space_group": "I4/m", "property": "refractive index and optical absorption", "method": {"name": "r²SCAN by independent particles, moved to HSE06's gap, without excitons, local fields, phonons or spin–orbit coupling", "program": "dft", "known_error": "In our tests on 54 crystals with direct gaps over 1.2 eV, it missed the refractive index measured below the gap by 3% on average, while Abbe numbers were about a quarter too high, and absorption near the edge was often only half the measured."}, "notes": ["If this gap lies between the filled and the empty d levels of Rh, excitations within that shell can absorb light far below it.", "The onsets share the error of HSE06's gap. In our tests on 13 compounds of Ru, Rh or Os without moments, to which it gave under 2.3 eV, HSE06's gap was always wider than the measured one, by 0.35 eV on average.", "Coordinates of k are in the reciprocal axes of the conventional cell.", "The remaining notes are on the crystal's structure and ground state.", "In our tests on compounds of Rh, Ir, Pd, Pt or Au with oxygen or a halogen, the gap in r²SCAN was typically 30 to 50% narrower than HSE06's, which may itself be too wide."], "structure": {"cell": {"a": 5.593, "c": 8.001}, "sites": [["Sr", "4d", 0, 0.5, 0.25], ["Rh", "2a", 0, 0, 0], ["Ta", "2b", 0, 0, 0.5], ["O", "4e", 0, 0, 0.2534], ["O", "8h", 0.2157, 0.2913, 0]], "relaxed_in": "r²SCAN", "starting_structure": "a calculated one, made by putting other elements into a structure from the Materials Project or the Crystallography Open Database and relaxing it with the learned potential PET-OMat"}, "values": {"refractive_index_at_long_wavelengths": 2.21, "electronic_permittivity": 4.86, "refractive_index_at_589_nm": 2.27, "refractive_index_at_589_nm_by_polarisation": {"across c": 2.28, "along c": 2.27}, "birefringence_at_long_wavelengths": 0.002, "birefringence_at_589_nm": 0.008, "abbe_number": 24, "onset_of_direct_absorption_at_1_per_μm_eV": 3.49, "onset_above_band_gap_eV": 0.46, "onset_of_direct_absorption_at_10_per_μm_eV": 4.35, "direct_absorption_at_589_nm_per_μm": 0, "efficiency_of_an_ideal_solar_cell_0.5_μm_thick_by_direct_absorption_percent": 1.4}, "ground_state": {"method": "r²SCAN", "program": "dft", "energy_above_hull_meV_per_atom": 0, "magnetic_order": "none"}, "notes_on_the_results": {"notes": ["Every transition is moved up by 1.47 eV, which makes the least direct gap 3.05 eV, as in HSE06. That is also its band gap, to within 0.02 eV.", "The transition across r²SCAN's least direct gap, at the zone-boundary point k = (0, 0, 1), is forbidden or nearly so: its Kane energy 2|p|²/m is under 0.01 eV. The first transition at that point whose mean Kane energy is 1 eV or more lies 2.31 eV higher.", "Direct absorption that is under 1 per μm, but can still matter in a thick piece, begins at the least direct gap of 3.05 eV.", "Some polarisation reaches 1 per μm at 3.44 eV, and at 3.71 eV all of them do, a spread of 0.27 eV. By axis, it is first reached at 3.44 eV across c and 3.71 eV along c.", "Up to 10 eV, the mean ε₂, smoothed, has peaks of 1.2 at 4.4 eV, 11 at 5.7 eV and 8.7 at 7.9 eV.", "Sunlight (AM1.5G) offers 1.7 mA/cm² above the band gap of 3.03 eV, of which a film 500 nm thick on a mirror, with no reflection at its front, absorbs 0.6. With only the radiative loss of a perfect absorber with that gap, a film's efficiency would be 1.4%."]}, "run_times": {"this_property": ["HSE06 single point with band energies (10 atoms, 4×4×4 k-mesh, bands at 3 k-points): 15 s on 16 vCPUs (AMD EPYC).", "r²SCAN single point with independent-particle optics, 2 runs (10 atoms, 5×5×5 k-mesh): 5 s (1 k-point for the optics, 35 empty bands) and 83 s (49 empty bands) on 4 vCPUs (AMD EPYC).", "Together these used 9.9 vCPU-minutes."]}}